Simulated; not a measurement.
{"material": "amorphous Sb₄₃Ge₁₁Se₂₅Te₂₁", "family": "infrared chalcogenide glasses", "design": {"base": "Sb", "second": "Te", "second_percent": 21, "third": "Se", "third_percent": 25, "fourth": "Ge", "fourth_percent": 11}, "nominal_atomic_percent": {"Ge": 11.0, "Sb": 43.0, "Se": 25.0, "Te": 21.0}, "method": "One cell of this glass, which learned potentials quenched from the melt and DFT then relaxed. One cell's values scatter about the glass's. The melts were cooled under a load, which was chosen to bring six trial glasses near their measured densities. So fast a quench leaves more disorder than a real glass has, and the composition may really crystallise or unmix. VASP then calculated the cells in r²SCAN+rVV10 at one k-point, without spin. A learned potential proposes how the ions follow a strain or a field, and directions in which it slides are pinned. That can leave one cell's modulus a fifth too high. The moduli are Voigt's averages, an upper bound. Neighbours are counted within 0.4 Å of the sum of their covalent radii but not across four-membered rings, and their means are over the atoms. The mean bond length averages each kind of bond's median. The formation energy is from the elements' crystals and molecules, with no correction. The electrons' responses are plain r²SCAN's. The spectrum is of independent electrons on a finer mesh, with the empty bands raised by HSE06's shift. Tauc's line is fitted where α is 100,000 to 400,000 per cm. The index is at 1550 nm, from that spectrum alone. The index leaves out the defects' absorption, below the Tauc gap or under 0.25 eV in r²SCAN. A nearly gapless cell's index can be a fifth from the others'.", "check_against_measurements": {"summary": "Against measurements on chalcogenide films and glasses, this method's mean error, and its root-mean-square error in a change, were: density 3% low and 4% (32 cases, and 1 with no value); Young's modulus 14% low and 20% (32 cases); index 7% high and 11% (18 cases); dielectric constant κ 4% high and 24% (8 cases, and 2 with no value); Tauc gap 22% low and 29% (27 cases). Over amorphous materials of all sorts, they were 1% high and 2% for 50 bond lengths, and 1% high and 13% for 53 coordination numbers. Between like materials the Tauc gap did no better than predicting no change. There were too few cases to judge dielectric constant κ. No formation energy or thermal conductivity was compared.", "properties": {"density": {"bar": "met", "least_change_taken_as_resolved": "10%"}, "Young's modulus": {"bar": "missed, with an error in a change of 20%, against a bar of 13% and 44% for predicting no change", "least_change_taken_as_resolved": "22%"}, "refractive index": {"bar": "missed, with an error in a change of 11%, against a bar of 3.5% and 22% for predicting no change", "least_change_taken_as_resolved": "13%"}, "mean bond length": {"bar": "missed, with an error in a change of 2.7% among films, against a bar of 2% and 22% for predicting no change", "least_change_taken_as_resolved": "4%"}, "mean coordination number": {"bar": "missed, with an error in a change of 13% (15% among films), against a bar of 10% and 69% for predicting no change", "least_change_taken_as_resolved": "17%"}}, "failed": {"Tauc gap, between like materials": "an error in a change of 29%, against a bar of 9% and 24% for predicting no change"}}, "atoms_in_the_cell": {"Ge": 11, "Sb": 44, "Se": 25, "Te": 21}, "density_g_per_cm3": 5.733, "youngs_modulus_gpa": 29.094, "mean_coordination": 2.851, "mean_bond_length_angstrom": 2.76, "formation_energy_ev_per_atom": -0.043, "static_dielectric_constant": 36.399, "refractive_index": 4.608, "tauc_gap_ev": 0.74, "bulk_modulus_gpa": 21.634, "shear_modulus_gpa": 11.402, "electronic_dielectric_constant": 17.461, "hse06_gap_between_levels_at_gamma_ev": 0.875, "failures": [], "structure_from_the_learned_potential": {"cubic_cell_side_angstrom": 14.597, "positions_angstrom": {"Ge": [[11.604, 0.201, 6.479], [1.5, 3.777, 4.349], [7.53, 3.965, 2.193], [7.605, 1.815, 13.659], [3.464, 12.188, 5.559], [5.529, 3.224, 13.198], [12.905, 5.629, 5.156], [7.534, 0.42, 1.1], [12.703, 7.72, 12.125], [10.631, 14.047, 13.233], [13.92, 0.639, 10.117]], "Sb": [[3.747, 3.596, 7.563], [3.814, 7.118, 13.715], [12.772, 12.271, 1.786], [9.991, 12.413, 2.412], [10.145, 3.282, 7.829], [12.783, 3.869, 14.564], [4.742, 8.111, 7.176], [2.976, 11.931, 14.231], [9.967, 0.671, 2.276], [6.557, 14.111, 6.924], [8.359, 4.204, 9.893], [7.344, 12.979, 10.642], [13.371, 8.05, 1.657], [7.574, 10.548, 12.174], [7.913, 11.882, 5.409], [10.048, 11.566, 8.947], [7.805, 3.251, 6.131], [2.636, 8.465, 2.935], [13.557, 2.581, 6.858], [7.091, 7.108, 4.433], [1.708, 8.271, 11.928], [8.89, 8.032, 1.043], [4.38, 12.591, 2.079], [5.164, 9.835, 2.685], [4.659, 5.902, 9.094], [0.002, 11.344, 5.813], [2.75, 6.968, 5.45], [3.425, 5.966, 1.755], [6.014, 1.818, 2.744], [5.249, 12.263, 8.84], [9.257, 7.062, 10.1], [13.629, 11.432, 12.746], [11.91, 7.25, 8.773], [6.399, 6.317, 1.705], [2.003, 1.217, 13.365], [1.294, 0.162, 2.841], [6.073, 2.132, 8.461], [4.065, 0.142, 9.842], [12.509, 10.105, 8.371], [0.363, 4.159, 11.084], [9.07, 4.975, 4.12], [3.64, 10.361, 11.061], [10.852, 4.113, 12.312], [2.438, 9.288, 8.497]], "Se": [[2.169, 11.995, 7.539], [14.449, 6.4, 3.439], [12.45, 4.278, 10.272], [9.574, 12.225, 14.24], [0.971, 13.691, 0.312], [1.94, 6.771, 9.693], [10.437, 6.703, 12.62], [11.838, 0.613, 0.289], [8.681, 8.97, 3.446], [8.874, 3.571, 0.224], [5.153, 10.573, 5.449], [9.218, 1.049, 12.046], [14.116, 2.215, 12.791], [9.848, 10.021, 11.027], [1.847, 11.661, 3.898], [4.386, 2.714, 0.589], [14.259, 10.322, 10.412], [4.44, 14.342, 5.376], [6.669, 12.798, 0.787], [14.344, 5.103, 6.986], [0.907, 2.422, 9.153], [11.961, 13.181, 11.465], [12.059, 9.533, 13.712], [13.454, 14.066, 3.551], [8.005, 1.012, 4.669]], "Te": [[1.296, 9.736, 0.19], [0.408, 8.569, 6.474], [1.021, 2.782, 1.845], [9.84, 0.584, 8.479], [5.929, 8.782, 10.589], [12.106, 3.282, 4.39], [7.405, 5.913, 7.814], [12.7, 10.034, 3.594], [1.437, 13.843, 11.242], [10.739, 12.414, 5.5], [11.054, 7.293, 6.039], [11.0, 6.318, 1.833], [6.27, 5.754, 13.047], [5.232, 9.433, 14.336], [14.326, 6.096, 13.743], [5.369, 14.186, 12.286], [8.181, 10.019, 7.476], [1.305, 1.409, 5.742], [4.368, 4.327, 4.839], [3.598, 3.103, 11.415], [13.504, 13.591, 7.973]]}}, "structure_relaxed_by_dft": {"cubic_cell_side_angstrom": 14.629, "positions_angstrom": {"Ge": [[11.843, 14.604, 6.86], [0.589, 3.91, 4.138], [7.564, 3.94, 2.362], [7.887, 1.83, 13.888], [3.698, 12.423, 5.406], [5.89, 3.181, 13.299], [12.972, 5.755, 5.294], [7.576, 0.362, 1.194], [12.602, 7.781, 12.258], [10.799, 14.154, 13.247], [13.55, 0.172, 10.345]], "Sb": [[3.053, 3.658, 7.617], [4.037, 7.014, 13.45], [12.846, 12.938, 1.464], [10.182, 12.496, 2.429], [9.93, 2.996, 8.041], [12.625, 4.322, 0.452], [4.42, 8.121, 7.193], [3.201, 12.049, 14.128], [9.897, 0.756, 2.535], [6.977, 14.059, 6.999], [8.302, 3.985, 10.252], [7.515, 12.796, 10.869], [13.409, 8.327, 1.383], [7.7, 10.187, 12.145], [7.996, 11.893, 5.317], [10.434, 10.849, 8.506], [7.571, 3.217, 6.339], [2.76, 8.468, 2.747], [13.639, 2.554, 7.201], [6.974, 6.989, 4.616], [1.504, 8.511, 11.863], [8.881, 8.159, 1.056], [4.609, 12.666, 1.956], [5.296, 9.858, 2.572], [3.815, 6.083, 9.204], [0.245, 12.629, 5.786], [2.66, 6.974, 5.258], [3.682, 6.008, 1.54], [5.919, 1.818, 2.706], [5.687, 12.162, 8.76], [8.962, 6.808, 10.245], [13.859, 11.625, 13.052], [11.287, 6.22, 8.619], [6.567, 6.359, 1.798], [1.996, 0.92, 13.034], [1.502, 0.569, 2.827], [5.299, 2.226, 8.928], [4.022, 14.358, 9.709], [12.542, 8.774, 8.118], [0.602, 4.283, 11.315], [8.955, 4.885, 4.458], [3.525, 10.351, 10.672], [10.982, 4.14, 12.558], [2.088, 9.489, 8.248]], "Se": [[2.353, 12.25, 7.409], [14.387, 6.291, 3.438], [12.679, 4.342, 10.558], [9.917, 12.251, 14.275], [1.223, 13.953, 0.353], [1.247, 7.056, 9.56], [10.33, 6.646, 12.718], [12.146, 0.631, 0.206], [8.83, 8.919, 3.454], [9.121, 3.536, 0.521], [5.236, 10.655, 5.302], [9.286, 1.063, 12.136], [14.399, 2.241, 12.776], [10.005, 9.762, 10.882], [2.081, 12.242, 3.687], [4.475, 2.716, 0.509], [14.283, 10.179, 10.875], [4.769, 14.51, 5.552], [6.895, 12.775, 0.647], [14.372, 5.174, 7.154], [1.156, 2.589, 9.239], [11.844, 13.195, 11.339], [12.044, 9.511, 14.046], [13.635, 14.499, 3.408], [8.133, 0.994, 4.546]], "Te": [[1.171, 10.111, 0.055], [0.007, 9.632, 5.529], [0.926, 3.134, 1.647], [9.886, 0.248, 8.658], [5.848, 8.705, 10.495], [12.39, 3.289, 4.552], [6.923, 5.548, 8.225], [12.708, 10.158, 3.506], [1.095, 13.396, 11.348], [10.881, 12.447, 5.5], [11.042, 7.55, 5.962], [11.097, 6.48, 1.879], [6.615, 5.773, 13.207], [5.095, 9.555, 14.18], [14.382, 6.121, 13.801], [5.404, 14.136, 12.218], [8.148, 9.776, 7.216], [1.207, 1.168, 5.965], [4.608, 4.939, 4.775], [4.154, 3.216, 11.347], [13.32, 12.863, 8.355]]}}, "run_times": ["melt and quench on a learned NEP in LAMMPS, and an anneal on PET-MAD-S 1.6, 6 runs (99 to 101 atoms): 1,425 to 1,758 s each on 4 vCPUs (AMD EPYC).", "r²SCAN+rVV10 relaxation in VASP, 6 runs (99 to 101 atoms): 644 to 1,970 s each on 16 vCPUs (AMD EPYC, Intel Xeon).", "r²SCAN response to a field in VASP, 4 runs (99 to 101 atoms): 1,475 to 4,212 s each on 16 vCPUs (Intel Xeon).", "r²SCAN+rVV10 elastic constants in VASP, 6 runs (99 to 101 atoms): 595 to 1,639 s each on 16 vCPUs (Intel Xeon).", "HSE06 levels in VASP, 4 runs (99 to 101 atoms): 138 to 314 s each on 16 vCPUs (AMD EPYC, Intel Xeon).", "r²SCAN optical spectrum in VASP, 4 runs (99 to 101 atoms): 391 to 851 s each on 16 vCPUs (AMD EPYC, Intel Xeon).", "r²SCAN+rVV10 force constants in VASP, 3 runs (99 to 101 atoms): 591 to 693 s each on 16 vCPUs (AMD EPYC)."]}